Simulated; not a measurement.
{"formula": "KLiScCl5", "space_group": "C2/c", "property": "refractive index and optical absorption", "method": {"name": "r²SCAN+rVV10 by independent particles, moved to HSE06's gap, without excitons, local fields, phonons or spin–orbit coupling", "program": "dft", "known_error": "In our tests on 54 crystals with direct gaps over 1.2 eV, it missed the refractive index measured below the gap by 3% on average, while Abbe numbers were about a quarter too high, and absorption near the edge was often only half the measured."}, "notes": ["The onsets rest on HSE06's gap, which is too narrow in such halides, and leave out excitons, which lower a real edge and so take back part of that error. In our tests on five, that gap lay from 1.5 eV under the measured edge of absorption to 0.3 above it.", "The remaining notes are on the crystal's structure and ground state.", "The gap of a halide in r²SCAN+rVV10 is typically 25 to 35% too narrow, by our tests."], "values": {"refractive_index_at_long_wavelengths": 1.69, "electronic_permittivity": 2.87, "refractive_index_at_589_nm": 1.72, "refractive_index_at_589_nm_by_polarisation": {"at 6° from c": 1.71, "along b": 1.73, "nearly perpendicular to the bc plane": 1.73}, "birefringence_at_long_wavelengths": 0.018, "birefringence_at_589_nm": 0.02, "abbe_number": 33, "onset_of_direct_absorption_at_1_per_μm_eV": 5.4, "onset_above_band_gap_eV": 0.17, "onset_of_direct_absorption_at_10_per_μm_eV": 5.6, "direct_absorption_at_589_nm_per_μm": 0, "efficiency_of_an_ideal_solar_cell_0.5_μm_thick_by_direct_absorption_percent": 0.0}, "structure": {"cell": {"a": 8.258, "b": 11.453, "c": 9.338, "beta": 110.92}, "sites": [["K", "4e", 0, 0.3502, 0.25], ["Li", "4e", 0, 0.6876, 0.25], ["Sc", "4a", 0, 0, 0], ["Cl", "4e", 0, 0.0776, 0.25], ["Cl", "8f", 0.1102, 0.1953, 0.6037], ["Cl", "8f", 0.1968, 0.4329, 0.942]], "relaxed_in": "r²SCAN+rVV10", "starting_structure": "a calculated one from the Alexandria database"}, "ground_state": {"method": "r²SCAN+rVV10", "program": "dft", "energy_above_hull_meV_per_atom": 28, "magnetic_order": "none"}, "notes_on_the_results": {"notes": ["Every transition is moved up by 1.13 eV, which makes the least direct gap 5.23 eV, as in HSE06. That is also its band gap.", "The transition across r²SCAN+rVV10's least direct gap, at Γ, is forbidden or nearly so: its Kane energy 2|p|²/m is under 0.01 eV. The first transition at that point whose mean Kane energy is 1 eV or more lies 0.62 eV higher.", "The polarisations' onsets lie close together: their spread, from where one reaches 1 per μm to where all do, is 0.05 eV.", "Up to 12 eV, the mean ε₂, smoothed by 0.1 eV, has peaks of 3.8 at 5.9 eV, 2.3 at 7.4 eV and 2.3 at 8.5 eV."]}, "run_times": {"this_property": ["HSE06 single point with band energies (16 atoms, 18 k-points, bands at 5 k-points): 20 s on 16 vCPUs (Intel Xeon).", "r²SCAN+rVV10 single point with independent-particle optics (16 atoms, 45 k-points, 143 bands, k·p interpolation between the k-points): 2.3 min on 4 vCPUs (Intel Xeon).", "r²SCAN+rVV10 single point with independent-particle optics (16 atoms, 45 k-points, 1 k-point for the optics, 48 empty bands): 48 s on 4 vCPUs (Intel Xeon).", "Together these used 18 vCPU-minutes."]}}